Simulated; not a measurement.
{"fragment": "Ir(cyclo[C(CHCH3)CHCHCHCH])(CO)2", "formula": "IrC9H8O2", "face": "Ir(111)", "about": "Part of a network of reactions for the thermal atomic layer deposition of Ir on itself. The slab was cut from the crystal at rev-vdW-DF2's lattice (a = 3.859 Å), and is 11.1 Å thick, with its lowest 67% of atoms held. In rev-vdW-DF2's tests of this slab with Cl, CO and an adatom, a finer k-mesh than the energies' moved an energy of adsorption by up to 0.02 eV (1.0%), a wider cell (where the site was the same) by 0.05 eV (2.3%), and more held layers by 0.06 eV (2.9%), where the percentages are of those energies' mean size.", "method": "Plane-wave PAW DFT. rev-vdW-DF2 made the structures and vibrations, from starts that learned potentials proposed, and r²SCAN+rVV10, optB88-vdW and RPBE are single points on those structures. optB88-vdW is close kin to rev-vdW-DF2, so their agreement shows little, and RPBE has no dispersion, so it binds large fragments too weakly. A star marks what is adsorbed. Each fragment is alone in its cell on a clean face, where a film that grows is crowded and rough. Energies are electronic, with no zero-point energy unless they say so. The slab is Ir150, with its lowest 100 atoms held, in a cell of 1.61 nm² by 30 Å, with a dipole correction. Its k-mesh is 2×2 shifted for structures and 3×3 shifted for energies, which are extrapolated from a Gaussian smearing of 0.2 eV. Each energy had a search for lower electronic states. rev-vdW-DF2's also tested for a magnet, and the other methods have spin only where it found one. Free molecules and solids were relaxed in rev-vdW-DF2 too, in cells and meshes of their own, and each method has one cutoff for them and the slab. Atoms count as bonded within 1.22 times the sum of their covalent radii plus 0.1 Å, and hollows of different stacking aren't told apart. Wavenumbers are with the slab held still, so by the reduced mass the stretch of a bond to one of its atoms is too low, by up to about half where that atom is much the lighter.", "search": "The learned potential PET-MAD relaxed 112 starts, which were made by docking it at random sites. It then tried 96 changes to the lowest. Another learned potential relaxed 144 more starts. DFT relaxed 5 of the proposed structures. Its state came from none of those searches' starts, but from a second search or a saddle's descent.", "known_errors": ["Against 9 binding energies of H, O and small molecules on Ru, Rh and Ir, derived from measurements, the mean absolute error was 0.33 eV (29% of the mean size) in rev-vdW-DF2, 0.49 (43%) in r²SCAN+rVV10, 0.33 (29%) in optB88-vdW and 0.29 (25%) in RPBE. In rev-vdW-DF2, all of them were too strong. RPBE's error is mostly that of NH₃ and two alkanes, which it binds too weakly or not at all. In rev-vdW-DF2, 7 differences between them of over 0.2 eV (0.61 on average) were 25% off, and 100% had the right sign. So rev-vdW-DF2 missed our pass mark (0.2 eV and 25%, with differences under 50% off and 85% right in sign). Trends between faces are barely tested. No measured case had a halogen, a precursor or a large ligand, or was on Mo or a compound.", "In all 26 whole reactions that were checked against tabulated enthalpies (of metal halides, carbonyls and RuO₄), all four methods put the way from the gaseous precursor to the film too far uphill, by a mean 1.6 to 1.9 eV a molecule (47% to 57% of the mean size). Their spread doesn't show this error, and how it's shared among the steps is unknown.", "A random 75 early fragments were searched again, about three times as hard and from another seed. In rev-vdW-DF2 that found a state over 0.1 eV lower (3% of a mean formation energy) in 6 of them, by at most 0.8 eV. The larger ones among them had had about 50 to 65 starts on PET-MAD, where later ones have 112."], "first_starts_that_became_something_else_on_PET-MAD": {"Ir(cyclo[C(CHCH3)CHCHCHCH])(CO)* + CO*": 15, "Ir(CH3CHCCHCHCHCH)(CO)2*": 1, "Ir(cyclo[C(CHCH3)CHCHCHCH])C* + CO* + O*": 1}, "formation_energy_eV": {"reaction": "Ir(solid) + 9 CH4(g) + 2 H2O(g) → Ir(cyclo[C(CHCH3)CHCHCHCH])(CO)2* + 16 H2(g)", "rev-vdW-DF2": 7.62, "r²SCAN+rVV10": 8.42, "optB88-vdW": 7.56, "RPBE": 11.02, "range": "3.46 eV, 40% of their mean size (0.86 eV without RPBE)", "signs": "agree"}, "in_rev-vdW-DF2": {"bonded": "Ir to 3 Ir; C to 1 Ir (×5)", "bonds_to_the_slab_Å": {"Ir1–Ir(s)": [2.51, 2.73, 2.79], "C6–Ir(s)": [2.15], "C9–Ir(s)": [2.09], "C11–Ir(s)": [2.23], "C15–Ir(s)": [2.19], "C19–Ir(s)": [1.96]}, "own_bonds_Å": {"C2–C6": 1.51, "C6–C8": 1.45, "C8–C9": 1.48, "C9–C11": 1.51, "Ir1–C13": 2.05, "C11–C13": 1.51, "C8–C15": 1.46, "C13–C15": 1.52, "Ir1–C17": 1.85, "C17–O18": 1.16, "Ir1–C19": 2.08, "C19–O20": 1.18}, "bader_charge_e": -0.23, "bader_charges_e": {"Ir1": 0.42, "C2": 0.03, "C6": -0.07, "C8": -0.06, "C9": -0.1, "C11": -0.09, "C13": -0.1, "C15": -0.09, "C17": 0.93, "O18": -1.1, "C19": 0.81, "O20": -1.07}, "work_function_eV": {"clean": 5.75, "with_it": 5.13}, "d_band_centre_of_the_bonded_atoms_when_clean_eV": -2.13, "largest_move_of_a_slab_atom_Å": 0.25, "wavenumbers_cm-1": "50 59 64 70 86 100 149 151 204 218 235 253 273 322 383 409 412 425 436 463 468 500 516 527 605 647 664 746 839 869 894 904 918 935 955 969 1002 1019 1024 1048 1132 1170 1198 1214 1261 1312 1352 1370 1414 1425 1805 1979 2901 2903 2954 2974 2994 3005 3033 3070", "poses_and_their_eV_above_it_on_the_structures_mesh": [["Ir to 3 Ir; C to 1 Ir (×5)", 0.0], ["Ir to 3 Ir; C to 1 Ir (×5)", 0.17], ["Ir to 3 Ir; C to 1 Ir (×6)", 0.27], ["Ir to 3 Ir; C to 1 Ir (×5)", 0.37], ["Ir to 3 Ir; C to 1 Ir (×5)", 0.38]], "structure_Å": "Ir1 0.00 0.00 2.18; C2 5.59 2.32 3.01; H3 4.88 3.09 2.66; H4 5.41 2.15 4.09; H5 6.60 2.74 2.90; C6 5.46 1.02 2.24; H7 6.23 0.29 2.53; C8 4.15 0.40 2.15; C9 3.93 -1.06 2.08; H10 4.62 -1.70 2.64; C11 2.45 -1.27 2.27; H12 2.17 -2.21 2.78; C13 1.93 0.01 2.88; H14 1.93 0.03 3.98; C15 2.86 1.06 2.31; H16 2.82 2.07 2.73; C17 -0.71 1.19 3.40; O18 -1.16 1.99 4.11; C19 -1.46 -1.49 2.12; O20 -1.91 -2.07 3.04; Ir(s) -1.31 -1.31 0.17; Ir(s) 1.54 -1.30 0.24; Ir(s) 0.12 1.20 -0.03; Ir(s) 5.62 1.15 0.10; Ir(s) 4.23 -1.29 0.02; Ir(s) 2.83 1.18 0.12"}, "notes_on_the_results": {"doubts": ["It has a ring that lies on the slab, and holds its Ir by only one carbon, so it's well on the way to splitting."]}, "run_times": ["a search for a fragment's poses with the learned potential PET-MAD (170 atoms): 2,653 s on 16 vCPUs (AMD EPYC).", "relaxations with a learned potential, and not DFT (170 atoms): 48 s on one shared H100.", "rev-vdW-DF2 relaxation of a slab, 6 runs (150 to 170 atoms): 177 to 1,111 s each on 16 vCPUs (AMD EPYC, Intel Xeon).", "a run of the DFT code that needed more memory, 2 runs (150 to 170 atoms): 260 to 324 s each on 16 vCPUs (AMD EPYC).", "rev-vdW-DF2 single point on a slab, with a search for lower electronic states, 2 runs (150 to 170 atoms): 806 to 962 s each on 32 vCPUs (AMD EPYC).", "r²SCAN+rVV10 single point on a slab, with a search for lower electronic states, 2 runs (150 to 170 atoms): 475 to 890 s each on 16 vCPUs (AMD EPYC).", "optB88-vdW single point on a slab, with a search for lower electronic states, 2 runs (150 to 170 atoms): 189 to 397 s each on 16 vCPUs (AMD EPYC).", "RPBE single point on a slab, with a search for lower electronic states, 2 runs (150 to 170 atoms): 123 to 434 s each on 16 vCPUs (AMD EPYC, Intel Xeon).", "rev-vdW-DF2 single point on a slab, with a search for lower electronic states (150 atoms): 111 s on 16 vCPUs (AMD EPYC).", "rev-vdW-DF2 force constants of an adsorbate by finite differences in the DFT code, 4 runs (170 atoms): 1,642 to 2,293 s each on 16 vCPUs (AMD EPYC, Intel Xeon)."]}